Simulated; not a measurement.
{"formula": "Ca4AgZn", "space_group": "P4/mmm", "property": "Bader charges", "method": {"name": "r²SCAN, with Bader's analysis of the density", "program": "our DFT code", "known_error": "In our tests on over 100 crystals, our DFT code's and VASP's mean charges of an element differed by 0.01 e in the median, and by about 0.3 e at most, in perchlorates, where our DFT code's match a calculation with all the electrons."}, "notes": ["A Bader charge is not an oxidation state: in a salt it's usually smaller, and in an alloy it also counts how the atoms share the space.", "Our own script averages the atoms' charges, and gives any maximum of the density on a bond between two like atoms of a non-metal or metalloid to those atoms.", "Electrons between the atoms, as in an electride, count as an atom's unless the density has a maximum there."], "structure": {"cell": {"a": 3.714, "c": 13.272}, "sites": [["Ca", "2g", 0, 0, 0.3668], ["Ca", "2h", 0.5, 0.5, 0.1356], ["Ag", "1a", 0, 0, 0], ["Zn", "1d", 0.5, 0.5, 0.5]], "relaxed_in": "r²SCAN", "starting_structure": "a calculated one from the Alexandria database"}, "values": {"mean_charges_e": {"Ca": 1.15, "Ag": -2.26, "Zn": -2.33}, "mean_basin_volumes_Å3": {"Ca": 19.9, "Ag": 51.1, "Zn": 52.2}}, "ground_state": {"method": "r²SCAN", "program": "our DFT code", "energy_above_hull_meV_per_atom": 20, "magnetic_order": "none"}, "run_times": {"this_property": ["Our DFT code, r²SCAN single point with Bader charges (6 atoms, 484 k-points): 14 s on 4 vCPUs (AMD EPYC)."]}}